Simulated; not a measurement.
{"series": "A free film of θ (C2/m) Al2O3 with (100) faces, at its crystal's own lattice, bare", "what_changes": "the thickness", "about": "These values are gathered from the members' own records, and the series may have further members that aren't given here. A pair of members is compared in the methods that have both. The methods disagree on it if two put it in opposite orders, each by more than any stated margin, and it's otherwise too close to tell if one is within that margin. Signs are counted likewise. A percentage is null where the mean size is within the margin. Agreement between methods doesn't show that they're right.", "quantities": [{"quantity": "the mean surface energy of its two faces, in J/m²", "methods_and_checks": ["Single points, in VASP unless another code is named, on r²SCAN+rVV10 structures that the learned potential PET-MAD searched, at 0 K with static nuclei. One-shot HSE06 is HSE06's energy and levels on r²SCAN+rVV10's orbitals, without self-consistency. r²SCAN+rVV10's bare surface energies, as means over Wulff shapes, against 17 measured on oxides, nearly all by calorimetry on powders: 28% off on average (our mark is 25%), and 7 are too large in size; the changes between them are 79% off (mark 50%), and 37 of 49 go the right way. This missed our marks. The measurements disagree too: monoclinic ZrO2 has 3.45 J/m² by its heat of solution (Radha et al., 2009), and 1.93 by that of adsorbing water (Drazin and Castro, 2015). r²SCAN+rVV10's shifts of the outer atoms, against 18 from diffraction on TiO2, Al2O3, MgO and ZnO: 64% off on average (our mark is 40%), and 12 are too large in size; 16 of 18 have the right sign. This missed our marks. A search with twice the effort, from another seed, found a lower form, by over 0.02 J/m², in 0 of 40 bare films that keep their phase. The largest gain was 0.00 J/m², or 0% of their mean surface energy. The records give the forms so found, but a film with no such start may have missed as much."], "members": [{"member": "2 layers", "r²SCAN+rVV10": 0.935, "r²SCAN": 0.744, "PBEsol": 0.683, "LDA": 0.87, "one-shot HSE06": 0.622, "HSE06": 0.621}, {"member": "3 layers", "note": "Its cut leaves two unlike faces.", "r²SCAN+rVV10": 1.358, "r²SCAN": 1.145, "PBEsol": 1.058, "LDA": 1.28, "one-shot HSE06": 1.003, "HSE06": 1.0}, {"member": "4 layers", "r²SCAN+rVV10": 0.993, "r²SCAN": 0.794, "PBEsol": 0.727, "LDA": 0.911, "one-shot HSE06": 0.672, "HSE06": 0.671}, {"member": "5 layers", "note": "Its cut leaves two unlike faces.", "r²SCAN+rVV10": 1.343, "r²SCAN": 1.125, "PBEsol": 1.039, "LDA": 1.262, "one-shot HSE06": 0.982, "HSE06": 0.98}, {"member": "6 layers", "r²SCAN+rVV10": 0.998, "r²SCAN": 0.797, "PBEsol": 0.73, "LDA": 0.913, "one-shot HSE06": 0.676, "HSE06": 0.675}, {"member": "8 layers", "r²SCAN+rVV10": 0.997, "r²SCAN": 0.796, "PBEsol": 0.732, "LDA": 0.911, "one-shot HSE06": 0.676, "HSE06": 0.675}], "agreement": {"margin": 0.02, "all methods": {"on_each_member's_sign": {"agree": 6, "disagree": 0}, "on_each_pair's_order": {"agree": 11, "disagree": 0, "too_close_to_tell": 4}}, "r²SCAN against r²SCAN+rVV10": {"on_each_member's_sign": {"agree": 6, "disagree": 0}, "on_each_pair's_order": {"agree": 11, "disagree": 0, "too_close_to_tell": 4}, "mean_difference": -0.204, "mean_absolute_difference_as_percent_of_the_mean_size": 18.5, "mean_absolute_difference_in_changes_between_members_as_percent_of_their_mean_size": 5.6}, "PBEsol against r²SCAN+rVV10": {"on_each_member's_sign": {"agree": 6, "disagree": 0}, "on_each_pair's_order": {"agree": 11, "disagree": 0, "too_close_to_tell": 4}, "mean_difference": -0.276, "mean_absolute_difference_as_percent_of_the_mean_size": 25.0, "mean_absolute_difference_in_changes_between_members_as_percent_of_their_mean_size": 11.6}, "LDA against r²SCAN+rVV10": {"on_each_member's_sign": {"agree": 6, "disagree": 0}, "on_each_pair's_order": {"agree": 11, "disagree": 0, "too_close_to_tell": 4}, "mean_difference": -0.0795, "mean_absolute_difference_as_percent_of_the_mean_size": 7.2, "mean_absolute_difference_in_changes_between_members_as_percent_of_their_mean_size": 4.0}, "one-shot HSE06 against r²SCAN+rVV10": {"on_each_member's_sign": {"agree": 6, "disagree": 0}, "on_each_pair's_order": {"agree": 11, "disagree": 0, "too_close_to_tell": 4}, "mean_difference": -0.332, "mean_absolute_difference_as_percent_of_the_mean_size": 30.1, "mean_absolute_difference_in_changes_between_members_as_percent_of_their_mean_size": 10.8}, "HSE06 against r²SCAN+rVV10": {"on_each_member's_sign": {"agree": 6, "disagree": 0}, "on_each_pair's_order": {"agree": 11, "disagree": 0, "too_close_to_tell": 4}, "mean_difference": -0.334, "mean_absolute_difference_as_percent_of_the_mean_size": 30.2, "mean_absolute_difference_in_changes_between_members_as_percent_of_their_mean_size": 11.2}}}, {"quantity": "the film's energy over the compound's usual crystal, in meV per cation", "methods_and_checks": ["Single points, in VASP unless another code is named, on r²SCAN+rVV10 structures that the learned potential PET-MAD searched, at 0 K with static nuclei. One-shot HSE06 is HSE06's energy and levels on r²SCAN+rVV10's orbitals, without self-consistency. r²SCAN+rVV10's bare surface energies, as means over Wulff shapes, against 17 measured on oxides, nearly all by calorimetry on powders: 28% off on average (our mark is 25%), and 7 are too large in size; the changes between them are 79% off (mark 50%), and 37 of 49 go the right way. This missed our marks. The measurements disagree too: monoclinic ZrO2 has 3.45 J/m² by its heat of solution (Radha et al., 2009), and 1.93 by that of adsorbing water (Drazin and Castro, 2015). r²SCAN+rVV10's shifts of the outer atoms, against 18 from diffraction on TiO2, Al2O3, MgO and ZnO: 64% off on average (our mark is 40%), and 12 are too large in size; 16 of 18 have the right sign. This missed our marks. A search with twice the effort, from another seed, found a lower form, by over 0.02 J/m², in 0 of 40 bare films that keep their phase. The largest gain was 0.00 J/m², or 0% of their mean surface energy. The records give the forms so found, but a film with no such start may have missed as much."], "members": [{"member": "2 layers", "r²SCAN+rVV10": 552.0, "r²SCAN": 432.7, "PBEsol": 442.1, "LDA": 569.9, "one-shot HSE06": 361.2, "HSE06": 360.4}, {"member": "3 layers", "note": "Its cut leaves two unlike faces.", "r²SCAN+rVV10": 537.3, "r²SCAN": 442.6, "PBEsol": 453.4, "LDA": 561.6, "one-shot HSE06": 384.9, "HSE06": 383.7}, {"member": "4 layers", "r²SCAN+rVV10": 329.4, "r²SCAN": 256.3, "PBEsol": 279.5, "LDA": 359.3, "one-shot HSE06": 216.1, "HSE06": 215.5}, {"member": "5 layers", "note": "Its cut leaves two unlike faces.", "r²SCAN+rVV10": 350.0, "r²SCAN": 283.3, "PBEsol": 305.9, "LDA": 384.3, "one-shot HSE06": 244.9, "HSE06": 244.1}, {"member": "6 layers", "r²SCAN+rVV10": 246.0, "r²SCAN": 189.6, "PBEsol": 218.4, "LDA": 282.6, "one-shot HSE06": 159.6, "HSE06": 159.2}, {"member": "8 layers", "r²SCAN+rVV10": 203.6, "r²SCAN": 155.8, "PBEsol": 187.7, "LDA": 243.6, "one-shot HSE06": 131.0, "HSE06": 130.6}], "agreement": {"margin": 3.0, "all methods": {"on_each_member's_sign": {"agree": 6, "disagree": 0}, "on_each_pair's_order": {"agree": 14, "disagree": 1}}, "r²SCAN against r²SCAN+rVV10": {"on_each_member's_sign": {"agree": 6, "disagree": 0}, "on_each_pair's_order": {"agree": 14, "disagree": 1}, "mean_difference": -76.3, "mean_absolute_difference_as_percent_of_the_mean_size": 20.6, "mean_absolute_difference_in_changes_between_members_as_percent_of_their_mean_size": 18.2}, "PBEsol against r²SCAN+rVV10": {"on_each_member's_sign": {"agree": 6, "disagree": 0}, "on_each_pair's_order": {"agree": 14, "disagree": 1}, "mean_difference": -55.2, "mean_absolute_difference_as_percent_of_the_mean_size": 14.9, "mean_absolute_difference_in_changes_between_members_as_percent_of_their_mean_size": 24.5}, "LDA against r²SCAN+rVV10": {"on_each_member's_sign": {"agree": 6, "disagree": 0}, "on_each_pair's_order": {"agree": 15, "disagree": 0}, "mean_difference": 30.5, "mean_absolute_difference_as_percent_of_the_mean_size": 8.2, "mean_absolute_difference_in_changes_between_members_as_percent_of_their_mean_size": 5.8}, "one-shot HSE06 against r²SCAN+rVV10": {"on_each_member's_sign": {"agree": 6, "disagree": 0}, "on_each_pair's_order": {"agree": 14, "disagree": 1}, "mean_difference": -120.0, "mean_absolute_difference_as_percent_of_the_mean_size": 32.5, "mean_absolute_difference_in_changes_between_members_as_percent_of_their_mean_size": 30.2}, "HSE06 against r²SCAN+rVV10": {"on_each_member's_sign": {"agree": 6, "disagree": 0}, "on_each_pair's_order": {"agree": 14, "disagree": 1}, "mean_difference": -121.0, "mean_absolute_difference_as_percent_of_the_mean_size": 32.7, "mean_absolute_difference_in_changes_between_members_as_percent_of_their_mean_size": 30.4}}}, {"quantity": "the film's gap, in eV", "methods_and_checks": ["Single points, in VASP unless another code is named, on r²SCAN+rVV10 structures that the learned potential PET-MAD searched, at 0 K with static nuclei. One-shot HSE06 is HSE06's energy and levels on r²SCAN+rVV10's orbitals, without self-consistency. The crystals' ionisation energies in HSE06, one-shot or self-consistent, against 9 from photoemission on oxides and GaN: 7% off on average (our mark is 10%), and 3 are too large in size; the changes between them are 71% off (mark 50%), and 24 of 27 go the right way. This missed our marks. A search with twice the effort, from another seed, found a lower form, by over 0.02 J/m², in 0 of 40 bare films that keep their phase. The largest gain was 0.00 J/m², or 0% of their mean surface energy. The records give the forms so found, but a film with no such start may have missed as much. One-shot gaps are wider than self-consistent ones by 10% in TiO2, 32% in CeO2, and within 5% of them in our other compounds that had both."], "members": [{"member": "2 layers", "r²SCAN+rVV10": 5.19, "one-shot HSE06": 6.16, "HSE06": 6.18}, {"member": "3 layers", "note": "Its cut leaves two unlike faces.", "r²SCAN+rVV10": 3.89, "one-shot HSE06": 4.87, "HSE06": 4.88}, {"member": "4 layers", "r²SCAN+rVV10": 5.26, "one-shot HSE06": 6.21, "HSE06": 6.23}, {"member": "5 layers", "note": "Its cut leaves two unlike faces.", "r²SCAN+rVV10": 4.0, "one-shot HSE06": 4.98, "HSE06": 4.98}, {"member": "6 layers", "r²SCAN+rVV10": 5.21, "one-shot HSE06": 6.16, "HSE06": 6.17}, {"member": "8 layers", "r²SCAN+rVV10": 5.18, "one-shot HSE06": 6.14, "HSE06": 6.15}], "agreement": {"margin": 0.05, "all methods": {"on_each_member's_sign": {"agree": 6, "disagree": 0}, "on_each_pair's_order": {"agree": 10, "disagree": 0, "too_close_to_tell": 5}}, "one-shot HSE06 against r²SCAN+rVV10": {"on_each_member's_sign": {"agree": 6, "disagree": 0}, "on_each_pair's_order": {"agree": 10, "disagree": 0, "too_close_to_tell": 5}, "mean_difference": 0.965, "mean_absolute_difference_as_percent_of_the_mean_size": 20.2, "mean_absolute_difference_in_changes_between_members_as_percent_of_their_mean_size": 2.4}, "HSE06 against r²SCAN+rVV10": {"on_each_member's_sign": {"agree": 6, "disagree": 0}, "on_each_pair's_order": {"agree": 10, "disagree": 0, "too_close_to_tell": 5}, "mean_difference": 0.977, "mean_absolute_difference_as_percent_of_the_mean_size": 20.4, "mean_absolute_difference_in_changes_between_members_as_percent_of_their_mean_size": 2.1}}}, {"quantity": "the crystal's ionisation energy through the film's faces, as their mean, in eV", "methods_and_checks": ["Single points, in VASP unless another code is named, on r²SCAN+rVV10 structures that the learned potential PET-MAD searched, at 0 K with static nuclei. One-shot HSE06 is HSE06's energy and levels on r²SCAN+rVV10's orbitals, without self-consistency. The crystals' ionisation energies in HSE06, one-shot or self-consistent, against 9 from photoemission on oxides and GaN: 7% off on average (our mark is 10%), and 3 are too large in size; the changes between them are 71% off (mark 50%), and 24 of 27 go the right way. This missed our marks. A search with twice the effort, from another seed, found a lower form, by over 0.02 J/m², in 0 of 40 bare films that keep their phase. The largest gain was 0.00 J/m², or 0% of their mean surface energy. The records give the forms so found, but a film with no such start may have missed as much. One-shot gaps are wider than self-consistent ones by 10% in TiO2, 32% in CeO2, and within 5% of them in our other compounds that had both."], "members": [{"member": "2 layers", "r²SCAN+rVV10": 7.11, "one-shot HSE06": 7.96, "HSE06": 7.9}, {"member": "3 layers", "note": "Its cut leaves two unlike faces.", "r²SCAN+rVV10": 8.33, "one-shot HSE06": 9.18, "HSE06": 9.13}, {"member": "4 layers", "r²SCAN+rVV10": 7.06, "one-shot HSE06": 7.9, "HSE06": 7.83}, {"member": "5 layers", "note": "Its cut leaves two unlike faces.", "r²SCAN+rVV10": 8.35, "one-shot HSE06": 9.19, "HSE06": 9.15}, {"member": "6 layers", "r²SCAN+rVV10": 7.03, "one-shot HSE06": 7.88, "HSE06": 7.81}, {"member": "8 layers", "r²SCAN+rVV10": 7.03, "one-shot HSE06": 7.87, "HSE06": 7.81}], "agreement": {"margin": 0.05, "all methods": {"on_each_member's_sign": {"agree": 6, "disagree": 0}, "on_each_pair's_order": {"agree": 10, "disagree": 0, "too_close_to_tell": 5}}, "one-shot HSE06 against r²SCAN+rVV10": {"on_each_member's_sign": {"agree": 6, "disagree": 0}, "on_each_pair's_order": {"agree": 10, "disagree": 0, "too_close_to_tell": 5}, "mean_difference": 0.845, "mean_absolute_difference_as_percent_of_the_mean_size": 11.3, "mean_absolute_difference_in_changes_between_members_as_percent_of_their_mean_size": 0.9}, "HSE06 against r²SCAN+rVV10": {"on_each_member's_sign": {"agree": 6, "disagree": 0}, "on_each_pair's_order": {"agree": 10, "disagree": 0, "too_close_to_tell": 5}, "mean_difference": 0.787, "mean_absolute_difference_as_percent_of_the_mean_size": 10.5, "mean_absolute_difference_in_changes_between_members_as_percent_of_their_mean_size": 2.1}}}, {"quantity": "the mean surface stress, in N/m", "methods_and_checks": ["Single points, in VASP unless another code is named, on r²SCAN+rVV10 structures that the learned potential PET-MAD searched, at 0 K with static nuclei. One-shot HSE06 is HSE06's energy and levels on r²SCAN+rVV10's orbitals, without self-consistency. It hasn't been checked against measurements. A search with twice the effort, from another seed, found a lower form, by over 0.02 J/m², in 0 of 40 bare films that keep their phase. The largest gain was 0.00 J/m², or 0% of their mean surface energy. The records give the forms so found, but a film with no such start may have missed as much."], "members": [{"member": "2 layers", "r²SCAN+rVV10": 3.12}, {"member": "3 layers", "note": "Its cut leaves two unlike faces.", "r²SCAN+rVV10": 2.98}, {"member": "4 layers", "r²SCAN+rVV10": 3.03}, {"member": "5 layers", "note": "Its cut leaves two unlike faces.", "r²SCAN+rVV10": 3.0}, {"member": "6 layers", "r²SCAN+rVV10": 3.01}, {"member": "8 layers", "r²SCAN+rVV10": 2.87}]}]}